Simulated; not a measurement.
{"formula": "Sn", "space_group": "I4_1/amd", "property": "a calculation that gave no result", "of": {"calculation": "a search for hops in a learned potential", "settings": {"ion": "Sn", "by": "interstitial"}}, "method": {"name": "a search for hops in a learned potential, for the crystal as relaxed in r²SCAN", "program": "UPET 0.3.1, and the DFT code"}, "notes": ["The remaining notes are on the crystal's structure and ground state.", "A real form can lie above another if it is made at high pressure or temperature. DFT can also misrank two forms, as r²SCAN puts rutile above anatase, and hcp Co above bcc.", "r²SCAN puts grey tin, the reference for Sn, about 0.1 eV per atom too far below white tin, the metal (against the real difference in Mehl et al., arXiv:2010.07168). So a metal's formation energy can be about 0.1 eV too high for each Sn atom, as our fit to measured intermetallics also finds, with a wide scatter. That changes its energy above the hull only where elemental Sn is a competing phase."], "caution": "The crystal's structure or ground state is in some doubt; see the notes after the results.", "structure": {"origin_choice": 2, "cell": {"a": 5.881, "c": 3.19}, "sites": [["Sn", "4a", 0, 0.75, 0.125]], "relaxed_in": "r²SCAN", "starting_structure": "a measured one from the Crystallography Open Database"}, "ground_state": {"method": "r²SCAN", "program": "dft", "energy_above_hull_meV_per_atom": 126, "magnetic_order": "none"}, "notes_on_the_results": {"notes": ["No barrier is given for interstitial Sn, since the search in the learned potential failed to reach the saddle of a hop that may decide the barrier, and a second search, in PET-OMat, gave no sound path either. So DFT had no sound path to calculate. The search ran in the learned potential PET-MAD, in a supercell of 48 atoms that repeats every 11.8 Å, with the crystal's lattice held. The interstitial and its saddles were then relaxed again in a cell of 288 atoms (20.9 Å), whose energies are given. The interstitial is at (0.25, 0.06, 0.25), with 6 Sn at 2.92 to 2.99 Å. Energies are counted from the interstitial's lowest form. The lowest hops are one in which 2 atoms move together, by 2.19 and 2.19 Å, with its saddle at 0.08 eV; one in which 2 atoms move together, by 2.20 and 2.19 Å, at 0.32 eV; one of 2.94 Å along a, at 0.32 eV; one in which 2 atoms move together, by 2.20 and 2.20 Å, at 0.33 eV; one of 2.20 Å along a, at 0.33 eV. Of 8 candidate hops, 5 were followed to a saddle. As the potential relaxes them, without DFT, the hops that it followed to a saddle cross the crystal along a, or along a like direction in a separate row at 0.08 eV, which is at best an upper limit. That figure doesn't count as a value. Halfway along, and roughly relaxed by the potential in the smaller cell, one hop whose saddle wasn't reached lies at 0.10 eV. The search broke down there, so that is no result. Every barrier, place, length and energy here, but the perfect crystal's, comes from structures that the learned potential relaxed and DFT didn't. Fixed settings of the search for hops, unless a run says otherwise: BFGS relaxes the defect's forms to 0.015 eV/Å or for 150 steps, whichever comes first. A band starts with 5 to 9 images between its ends, and has springs of 1 eV/Å² and the improved tangent. FIRE moves it to 0.3 eV/Å or for 25 steps, and then, with its top image climbing and looser limits for the others, to 0.04 eV/Å or for 80 steps. A band that passes a resting place is split there. A top image that hasn't settled is then moved on its own, by BFGS. A hop is given up if its ends relax to other places, if over 0.12 eV/Å is left on its top image, or if an atom jumps over 2.2 Å between images. In a larger cell BFGS relaxes each form and saddle to 0.01 eV/Å or for 110 steps, with a saddle kept from moving along its band. Any band still running 120 minutes into the search is stopped, and so is any relaxation at 180 minutes. Within one search, any second potential only recalculates the energies, with no atom moved, and its figures aren't given here.", "The remaining notes are on the crystal's structure and ground state.", "Another structure of this formula, a measured one (COD 9008568) in space group Fd-3m, lies 126 meV per atom below the crystal."]}, "run_times": {"this_calculation": ["The learned potential PET-MAD, relaxations and nudged elastic bands for an interstitial's hops (49 atoms, at least 5 paths, minima and saddles relaxed again with 289 atoms): 4.3 min on 16 vCPUs (Intel Xeon).", "The learned potential PET-OMat, relaxations and nudged elastic bands for an interstitial's hops, unfinished (49 atoms): 14 s on 16 vCPUs (Intel Xeon).", "Together these used 73 vCPU-minutes."]}}